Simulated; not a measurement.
{"reaction": "ZnI2 + H2O → ZnI(OH) + HI", "what": "Exchange of I in zinc diiodide with H2O, in the gas", "ligands": {"OH": "hydroxo"}, "about": "Each species is calculated as one uncharged molecule in vacuum, in its lowest form found, whatever its form in a real solid, liquid or vapour. Molecules are chosen to fill series, and some have never been made.", "series": ["Exchange of I in MI2 with H2O, in the gas", "Exchange of X in ZnX2 with H2O, in the gas", "Exchange of I in ZnI2 with a co-reactant, in the gas"], "method": {"program": "The DFT code, in Gaussian basis sets, with all electrons and scalar relativity (X2C).", "structures": "Shapes, conformers and spins were searched with the learned potential OrbMol-v2. The lowest few of each spin were then relaxed in PBE0-D3(BJ), which also gave the harmonic vibrations. That used x2c-TZVPPall on C and H, and the energies' basis on other atoms.", "energies": "Single points on those structures, each with a search for lower electronic states, in x2c-TZVPPall (quadruple zeta from K on) with added diffuse functions, and with no counterpoise correction. Open shells are unrestricted, and so is a singlet where that lowers it. Each species has the spin that is lowest in ωB97M-V, which is the main method. ωB97M(2) is a double hybrid.", "CCSD(T)": "On restricted Hartree–Fock orbitals, in x2c-TZVPPall, plus MP2's change on going to x2c-QZVPPall with added diffuse functions. Hf to Hg instead have cc-pwCVTZ-PP and cc-pwCVQZ-PP, with core potentials. The valence is correlated, with any shells just under it, and the rest is frozen. It isn't extrapolated to a complete basis.", "thermal_terms": "An ideal gas at 1 bar, of rigid rotors with PBE0-D3(BJ)'s unscaled harmonic vibrations. The entropy of modes under about 100 cm⁻¹ is damped by Grimme's formula. Only one conformer counts, so entropies and free energies of floppy molecules are rough. All the methods share these terms, and the spin–orbit shift.", "charges_and_bond_orders": "Intrinsic charges and spin populations come from the DFT code's own form of intrinsic atomic orbitals, and bond orders are Wiberg–Mayer indices in similar orbitals.", "spin_orbit_coupling": "Its shift is that of self-consistent two-component PBE0, in a triple-zeta basis with spin–orbit core potentials on heavy atoms. A light degenerate radical has its first-order lowering instead, and a free F, Cl or Br atom has its hydride's shift plus that lowering (an atom's from the DFT code's built-in PBE atom)."}, "check_against_measurements": "This reaction counts as unchecked, as the check had too few cases like it. On 30 measured exchange enthalpies (nearly all the mean, per ligand, of replacing all of a centre's halides, methyls or hydrides with HF or water), ωB97M-V is off by a mean of 5 kJ/mol (11%), and passes the marks that were set beforehand.", "check_of_the_search": "Of 139 random reactions that were searched again, with 2.5 times the effort and other random starts, 0 of 263 species and 2 of 32 saddles came out over 4 kJ/mol lower. The largest fall in a barrier was 41 kJ/mol (13%). The reaction enthalpies moved by a mean of 0.1 kJ/mol (0.04%). That leaves out 1 whose repeat hadn't ended.", "products_less_reactants": {"enthalpy_at_298_K_kJ_per_mol": {"ωB97M-V": 110.1, "PBE0-D3(BJ)": 116.9, "r²SCAN-D4": 107.1, "ωB97M(2)": 111.7, "CCSD(T)": 107.7}, "agreement": "The 5 values agree on its sign. They span 10 kJ/mol, or 9% of ωB97M-V's.", "its_parts_kJ_per_mol": {"ωB97M-V electronic energy": 122.3, "spin–orbit shift": 0.5, "PBE0-D3(BJ) zero-point energy": -11.3, "heating to 298 K": -1.4}, "PBE0-D3(BJ)_entropy_at_298_K_J_per_mol_K": 16, "ωB97M-V_Gibbs_energy_at_1_bar_kJ_per_mol": {"298 K": 105, "500 K": 101, "700 K": 96}, "D3(BJ)_dispersion's_part_of_PBE0's_value_kJ_per_mol": 2.3}, "barrier": {"path": "One step, in the reactant's spin, in which one molecule of the co-reactant binds to the centre, and passes a hydrogen to the leaving ligand's donor atom. No other mechanism was searched, and one may be faster. Any complex of the two reactants isn't calculated here. Where a Lewis acid meets a base such as NH3 or H2O, the barrier from their complex can be higher by 100 kJ/mol or more.", "search": "It's the lowest found in 16 tries with the learned potential OrbMol-v2, refined in ωB97M-V. It was followed downhill to both sides in ωB97M-V too.", "check_against_measurements": "This kind of step is unchecked, as the check had no such case. A check on 9 measured activation energies (of β-hydride elimination from alkyls of B, Al and Ga, and of the decay of SiH4, Si2H6 and GeH4) missed its marks, as only 5 gave a saddle in PBE0. With ωB97M-V added for such saddles, 9 of the same cases give one, and ωB97M-V is off by a mean of 10 kJ/mol (6.3%), and most on Si2H6, whose saddle lies under its products. Its changes between like molecules are 83% off, and too few are clear for a verdict.", "notes": ["PBE0-D3(BJ) gave no saddle here that could be followed down to both sides, so for this barrier the structures and vibrations of the saddle and the reactants are ωB97M-V's.", "In enthalpy the saddle lies below the separate products, so parting those takes more than this barrier."], "from_the_separate_reactants_to_the_saddle_without_tunnelling": {"enthalpy_at_298_K_kJ_per_mol": {"ωB97M-V": 88.6, "PBE0-D3(BJ)": 85.3, "r²SCAN-D4": 74.4, "ωB97M(2)": 90.0, "CCSD(T)": 84.0}, "agreement": "The 5 values agree on its sign. They span 16 kJ/mol, or 18% of ωB97M-V's.", "its_parts_kJ_per_mol": {"ωB97M-V electronic energy": 101.4, "spin–orbit shift": 0.9, "ωB97M-V zero-point energy": -9.2, "heating to 298 K": -4.4}, "ωB97M-V_entropy_at_298_K_J_per_mol_K": -116, "ωB97M-V_Gibbs_energy_at_1_bar_kJ_per_mol": {"298 K": 123, "500 K": 147, "700 K": 171}, "D3(BJ)_dispersion's_part_of_PBE0's_value_kJ_per_mol": -6.4}, "saddle_in_ωB97M-V_with_PBE0's_charges_and_orders": {"imaginary_wavenumber_cm⁻¹": 371, "breaking": [{"bond": "O–H", "length_Å": 1.607, "order": 0.17}, {"bond": "Zn–I", "length_Å": 2.955, "order": 0.14}], "forming": [{"bond": "I–H", "length_Å": 1.69, "order": 0.79}, {"bond": "Zn–O", "length_Å": 1.825, "order": 0.36}], "moving_hydrogen's_intrinsic_charge_e": 0.16, "centre's_intrinsic_charge_e": 1.29, "atoms_Å": "Zn 0.000 0.000 0.000; I 2.292 -1.320 1.316; I -2.089 -1.137 -0.279; O 1.316 1.264 -0.033; H 2.344 0.226 0.637; H 1.303 2.009 -0.637"}}, "rates": {"method": "Transition-state theory for this one path, with no tunnelling or recrossing, for a free precursor molecule in 100 Pa of the co-reactant. It's capped where the step or its reverse would outrun the collisions of hard spheres 5 Å across. Where the two bind by over about 90 kJ/mol, most of the precursor can be held as their complex, and reacts more slowly than this. It's the forward rate alone, in the high-pressure limit, so a small molecule at a reactor's pressure can be far slower, and a surface far faster. The rates aren't checked against measurements, and an error of 10 kJ/mol changes one 8-fold at 300 °C. The methods share their entropies, whose error can be tenfold too, and isn't in the spread.", "200 °C": {"log10_of_the_rate_per_s": {"ωB97M-V": -5.9, "PBE0-D3(BJ)": -5.5, "r²SCAN-D4": -4.3, "ωB97M(2)": -6.0, "CCSD(T)": -5.4}, "spread_across_methods_in_powers_of_ten": 1.7, "in_ωB97M-V": {"set_by": "the saddle", "ΔH_kJ_per_mol": 89, "log10_of_the_prefactor_of_exp(−ΔH/RT)_per_s": 3.9}}, "300 °C": {"log10_of_the_rate_per_s": {"ωB97M-V": -4.1, "PBE0-D3(BJ)": -3.8, "r²SCAN-D4": -2.8, "ωB97M(2)": -4.2, "CCSD(T)": -3.7}, "spread_across_methods_in_powers_of_ten": 1.4, "in_ωB97M-V": {"set_by": "the saddle", "ΔH_kJ_per_mol": 90, "log10_of_the_prefactor_of_exp(−ΔH/RT)_per_s": 4.1}}, "400 °C": {"log10_of_the_rate_per_s": {"ωB97M-V": -2.8, "PBE0-D3(BJ)": -2.6, "r²SCAN-D4": -1.7, "ωB97M(2)": -2.9, "CCSD(T)": -2.5}, "spread_across_methods_in_powers_of_ten": 1.2, "in_ωB97M-V": {"set_by": "the saddle", "ΔH_kJ_per_mol": 90, "log10_of_the_prefactor_of_exp(−ΔH/RT)_per_s": 4.2}}}, "species": [{"species": "ZnI2", "name": "zinc diiodide", "formula": "I2Zn", "spin": "singlet", "starts_relaxed": {"by the learned potential": 8, "by DFT, until clearly higher": 3}, "in_PBE0-D3(BJ)": {"bonds_to_the_centre": [{"ligand": "I", "count": 2, "distances_Å": {"Zn–I": 2.396}, "bond_order": 0.58, "relaxed_force_constant_N_per_m": 184, "ligand's_intrinsic_charge_e": -0.58}], "angles_degrees": {"I–Zn–I": [180]}, "centre's_charge_e": {"intrinsic": 1.16, "Bader": 0.79}, "dipole_moment_D": 0.0, "highest_filled_level_eV": -7.86, "orbital_gap_eV": 5.98, "zero_point_energy_kJ_per_mol": 3.8, "entropy_at_298_K_J_per_mol_K": 309, "strongest_harmonic_infrared_bands_[cm⁻¹,km/mol]": [[344, 49]], "atoms_Å": "Zn 0.000 0.000 0.000; I 2.240 -0.206 0.824; I -2.240 0.205 -0.824"}}, {"species": "H2O", "name": "water", "formula": "H2O", "smiles": "O", "spin": "singlet"}, {"species": "ZnI(OH)", "name": "hydroxoiodozinc", "formula": "HIOZn", "spin": "singlet", "starts_relaxed": {"by the learned potential": 24, "by DFT, until clearly higher": 3}, "in_PBE0-D3(BJ)": {"bonds_to_the_centre": [{"ligand": "I", "count": 1, "distances_Å": {"Zn–I": 2.383}, "bond_order": 0.63, "relaxed_force_constant_N_per_m": 191, "ligand's_intrinsic_charge_e": -0.57}, {"ligand": "OH", "count": 1, "distances_Å": {"Zn–O": 1.763}, "bond_order": 0.47, "relaxed_force_constant_N_per_m": 363, "ligand's_intrinsic_charge_e": -0.72}], "angles_degrees": {"I–Zn–O": [176]}, "centre's_charge_e": {"intrinsic": 1.3, "Bader": 1.01}, "dipole_moment_D": 1.29, "highest_filled_level_eV": -7.86, "orbital_gap_eV": 6.32, "zero_point_energy_kJ_per_mol": 35.2, "entropy_at_298_K_J_per_mol_K": 307, "strongest_harmonic_infrared_bands_[cm⁻¹,km/mol]": [[118, 12], [252, 5], [697, 124], [782, 41], [3920, 78]], "atoms_Å": "Zn 0.000 0.000 0.000; I -0.729 0.946 -2.063; O 0.541 -0.800 1.475; H 0.667 -0.223 2.229"}}, {"species": "HI", "name": "hydrogen iodide", "formula": "HI", "smiles": "I", "spin": "singlet"}], "run_times": ["search over shapes, conformers and spins, with the learned potential OrbMol-v2, 4 runs (2 to 4 atoms): 8 to 21 s each on 4 vCPUs (AMD EPYC, Intel Xeon).", "PBE0-D3(BJ) relaxations and vibrations, in the DFT code, 4 runs (2 to 4 atoms): 7 to 304 s each on 4 vCPUs (AMD EPYC).", "single points in four functionals, with PBE0's charges and bond orders, in the DFT code, 7 runs (2 to 6 atoms): 8 to 123 s each on 4 vCPUs (AMD EPYC).", "PBE0 single points without and with spin–orbit coupling, in the DFT code, 7 runs (2 to 6 atoms): 3 to 13 s each on 4 vCPUs (AMD EPYC).", "CCSD(T) in a triple-zeta basis, and MP2 in a quadruple-zeta one, in the DFT code, 3 runs (3 to 4 atoms): 14 to 21 s each on 8 vCPUs (AMD EPYC).", "CCSD(T) in a triple-zeta basis, and MP2 in a quadruple-zeta one, in the DFT code, 3 runs (2 to 3 atoms): 3 to 4 s each on 4 vCPUs (AMD EPYC).", "search for the saddle point, with the learned potential OrbMol-v2 (6 atoms): 87 s on 4 vCPUs (AMD EPYC).", "PBE0-D3(BJ) saddle search and vibrations, in the DFT code (6 atoms): 467 s on 4 vCPUs (AMD EPYC).", "ωB97M-V saddle search, relaxations and vibrations, in the DFT code (6 atoms): 720 s on 8 vCPUs (AMD EPYC).", "CCSD(T) in a triple-zeta basis, and MP2 in a quadruple-zeta one, in the DFT code (6 atoms): 50 s on 16 vCPUs (AMD EPYC)."]}